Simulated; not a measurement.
{"title": "Os dissolved in W₂C", "series": ["Guests in W₂C, between the sites", "Guests in W₂C, on the C site", "Guests in W₂C, on the W site", "Os in conducting carbides, between the sites", "Os in conducting carbides, on a metal's site", "Os in conducting carbides, on a non-metal's site"], "method": "Plane-wave PAW DFT in our DFT code, in a neutral periodic cell of the ideal crystal, of fixed size, at 0 K, with no zero-point energy or spin–orbit coupling. The learned potential PET-OMat-S 1.0 proposed starting structures, and gives none of the values. r²SCAN relaxed them with quicker settings: a 2×2×2 k-mesh, a smearing of 0.2 eV, coarser grids, larger cores for a host's late metals, and plane waves that fade out around 390 eV. r²SCAN's energies are single points at those structures, on a 6×6×6 mesh (interpolated from a coarser one) with that cutoff at 570 eV and a search for lower electronic and magnetic states, and are extrapolated from a smearing of 0.1 eV to none. PBEsol, RPBE and optB86b-vdW gave single points on the coarse mesh, with spin only where r²SCAN has moments and with those structures stretched to each one's own lattice, and take r²SCAN's correction for the mesh.", "definitions": "A solution energy is that of putting one guest atom in the crystal, and is positive where that costs energy. The guest comes from hexagonal close-packed Os. A removed host atom goes to a reservoir at either of two limits. Each is where the host meets that pure element (body-centred cubic W; diamond) or, if that comes first, where the other element's vacancies cost nothing. Each method has its own limits, which are named as in r²SCAN. These are outer bounds, which ignore antisites, the host's other compounds and any that the guest would form. A relaxation volume is by how much the defect would swell the crystal at a fixed shape (which the bulk modulus also assumes), from the cell's pressure. The strain energy is roughly what that swelling would take off the solution energy, and hasn't been taken off. A route's highest saddle includes the making of any vacancy, and so is its activation energy in equilibrium, along its easiest direction. Routes and sites that aren't listed aren't compared, and may be lower.", "known_errors": "These solution energies haven't been checked against measurements. Interstitials' barriers in compounds haven't been checked against measurements. In compounds, activation energies were on average 51% off the measured ones, and 9 of 10 were too high. That misses our mark for the values. In tests, a final mesh 1.6 times as dense moved 9 solution energies by 0.03 eV on average (0.9% of their size, and 0.06 eV at most). Cells of twice the size moved 15 solution energies by 0.05 eV on average (1.4% of their size, and 0.19 eV at most). VASP in our DFT code's place moved 9 solution energies by 0.01 eV on average (0.3% of their size, and 0.03 eV at most).", "host": {"name": "W₂C", "structure": "ε-Fe₂N type, a hexagonal metal with half its octahedral holes filled", "space_group": "P-31m (162)", "r²SCAN lattice constants, Å": [5.226, 5.226, 4.745], "r²SCAN bulk modulus, GPa": 352, "supercell": "108 sites, at least 11.48 Å from their images", "formation energy, eV per atom": {"r²SCAN": -0.03, "PBEsol": -0.08, "RPBE": -0.05, "optB86b-vdW": -0.07}, "r²SCAN mean Bader charges, e": {"W": 0.89, "C": -1.78}, "r²SCAN chemical potentials, in eV from the pure elements'": {"W-rich": {"W": 0.0, "C": -0.08}, "C-rich": {"W": -0.04, "C": 0.0}}}, "sites": {"on the W site": {"solution energy, eV": {"against pure W": {"r²SCAN": 1.12, "PBEsol": 1.19, "RPBE": 1.1, "optB86b-vdW": 1.15}, "W-rich": {"r²SCAN": 1.12, "PBEsol": 1.17, "RPBE": 1.07, "optB86b-vdW": 1.13}, "C-rich": {"r²SCAN": 1.08, "PBEsol": 1.06, "RPBE": 1.02, "optB86b-vdW": 1.05}}, "agreement": "r²SCAN, PBEsol, RPBE and optB86b-vdW put its value against pure W from 1.10 to 1.19 eV, a spread of 8% of r²SCAN's value.", "in r²SCAN": {"guest's nearest atoms' distances, Å": {"C": [2.04, 2.12, 2.12]}, "guest's Bader charge, e": -0.03, "guest's Bader volume, Å³": 16.2, "guest's moment, μB": 0.0, "relaxation volume, Å³": -0.8, "those distances in the perfect crystal, Å": {"C": [2.1, 2.12, 2.12]}, "guest's distance from the site, Å": 0.11, "largest move of a host atom, Å": 0.05, "strain energy of the fixed cell, eV": 0.0, "atoms around the guest (x y z from it, Å)": "C -0.81 -1.40 1.24; C -0.82 1.58 -1.14; C 1.78 0.08 -1.14; W -2.53 -1.41 0.05; W 0.04 -2.90 0.05; W -1.68 0.09 2.40; W 0.91 -1.41 2.40; W 0.96 -1.42 -2.38; W -1.71 0.12 -2.38; W 0.95 1.64 -2.32; W -2.53 1.59 0.05; W 2.65 -1.40 0.05; W 0.95 1.64 2.43; W 2.68 1.59 0.04; W 0.04 3.11 0.04"}}, "on the C site": {"solution energy, eV": {"against pure C": {"r²SCAN": 5.03, "PBEsol": 5.39, "RPBE": 4.99, "optB86b-vdW": 5.08}, "W-rich": {"r²SCAN": 4.95, "PBEsol": 5.19, "RPBE": 4.89, "optB86b-vdW": 4.92}, "C-rich": {"r²SCAN": 5.03, "PBEsol": 5.39, "RPBE": 4.99, "optB86b-vdW": 5.08}}, "agreement": "r²SCAN, PBEsol, RPBE and optB86b-vdW put its value against pure C from 4.99 to 5.39 eV, a spread of 8% of r²SCAN's value.", "in r²SCAN": {"guest's nearest atoms' distances, Å": {"W": [2.33, 2.33, 2.33, 2.83, 2.83, 2.83, 2.99, 3.0, 3.0]}, "guest's Bader charge, e": -1.11, "guest's Bader volume, Å³": 17.7, "guest's moment, μB": 0.0, "relaxation volume, Å³": 14.6, "those distances in the perfect crystal, Å": {"W": [2.1, 2.1, 2.1, 2.1, 2.1, 2.1]}, "guest's distance from the site, Å": 1.16, "largest move of a host atom, Å": 0.61, "strain energy of the fixed cell, eV": 0.17, "atoms around the guest (x y z from it, Å)": "W -2.33 0.00 0.13; W 1.16 2.02 0.13; W 1.16 -2.02 0.13; W -0.81 -1.40 2.32; W 1.62 0.00 2.32; W -0.81 1.40 2.32; W -0.89 -1.54 -2.41; W 1.78 0.00 -2.41; W -0.89 1.54 -2.41; C 0.01 -3.07 -1.23; C -2.67 -1.53 -1.23; C 2.66 -1.54 -1.23; C -2.67 1.53 -1.23; C 0.01 3.08 -1.23; C 2.66 1.54 -1.23; W -1.71 -2.97 0.00; W 3.43 0.00 0.00; W -1.71 2.97 0.00", "each Wyckoff site's energy over the lowest, with the quicker settings, eV": [["1a", 0.0], ["2d", 0.78]]}}, "added, as an interstitial": {"solution energy, eV": {"r²SCAN": 6.1, "PBEsol": 6.11, "RPBE": 6.01, "optB86b-vdW": 5.87}, "agreement": "r²SCAN, PBEsol, RPBE and optB86b-vdW put it from 5.87 to 6.11 eV, a spread of 4% of r²SCAN's value.", "in r²SCAN": {"form": "The guest lies off the sites, 1.83 Å from the nearest.", "guest's nearest atoms' distances, Å": {"C": [2.17, 2.17, 2.52], "W": [2.42, 2.42, 2.53, 2.54, 2.64, 2.64]}, "guest's Bader charge, e": -0.29, "guest's Bader volume, Å³": 14.6, "guest's moment, μB": 0.0, "relaxation volume, Å³": 15.5, "atoms around the guest (x y z from it, Å)": "C 0.00 -0.35 2.14; C -0.01 -0.35 -2.14; W 1.19 1.44 1.54; W -1.20 1.44 -1.54; C -0.01 2.52 0.00; W 2.07 -0.49 -1.38; W -2.08 -0.49 1.37; W -0.98 -2.09 -1.27; W 0.97 -2.10 1.27; C 2.65 1.08 0.01; C -2.66 1.08 -0.01; W 1.70 2.52 -1.18; W -1.71 2.52 1.18; C 2.64 -1.95 0.00; C -2.65 -1.95 0.00; C -0.01 -3.43 0.00", "strain energy of the fixed cell, eV": 0.2}}}, "compared": {"W-rich": {"lowest of these sites": {"r²SCAN": "W site", "PBEsol": "W site", "RPBE": "W site", "optB86b-vdW": "W site"}, "each route's highest saddle over the guest on its lowest site, eV": {"as an interstitial": {"r²SCAN": 5.5, "PBEsol": 5.46, "RPBE": 5.43, "optB86b-vdW": 5.24}, "by W vacancies": {"r²SCAN": 3.9, "PBEsol": 4.39, "RPBE": 3.86, "optB86b-vdW": 4.13}}, "lowest of these routes": {"r²SCAN": "by W vacancies", "PBEsol": "by W vacancies", "RPBE": "by W vacancies", "optB86b-vdW": "by W vacancies"}}, "C-rich": {"lowest of these sites": {"r²SCAN": "W site", "PBEsol": "W site", "RPBE": "W site", "optB86b-vdW": "W site"}, "each route's highest saddle over the guest on its lowest site, eV": {"as an interstitial": {"r²SCAN": 5.54, "PBEsol": 5.56, "RPBE": 5.48, "optB86b-vdW": 5.32}, "by W vacancies": {"r²SCAN": 3.86, "PBEsol": 4.28, "RPBE": 3.81, "optB86b-vdW": 4.05}}, "lowest of these routes": {"r²SCAN": "by W vacancies", "PBEsol": "by W vacancies", "RPBE": "by W vacancies", "optB86b-vdW": "by W vacancies"}}}, "run_times": ["r²SCAN relaxation of the perfect supercell, in our DFT code (108 atoms): 67 s on 16 vCPUs (AMD EPYC).", "r²SCAN single points at the full cutoff, on the fine mesh with a search for lower electronic states, and on the coarse mesh, in our DFT code (108 atoms): 456 s on 32 vCPUs (AMD EPYC).", "single points in PBEsol, RPBE, optB86b-vdW, in our DFT code (108 atoms): 149 s on 8 vCPUs (Intel Xeon).", "relaxations of a reference crystal or molecule in each functional, in our DFT code, 8 runs (1 to 9 atoms): 9 to 87 s each on 8 vCPUs (AMD EPYC, Intel Xeon).", "a search for single sites' forms with the learned potential PET-OMat-S 1.0, which only proposes structures, 2 runs (108 atoms): 47 to 155 s each on 4 vCPUs (Intel Xeon).", "r²SCAN relaxations of one site, in our DFT code, 2 runs (108 atoms): 230 to 903 s each on 8 vCPUs (AMD EPYC 9755).", "r²SCAN single points at the full cutoff, on the fine mesh with a search for lower electronic states, and on the coarse mesh, in our DFT code, 8 runs (108 to 109 atoms): 35 to 54 s each on one H100.", "single points in PBEsol, RPBE, optB86b-vdW, in our DFT code, 3 runs (108 to 109 atoms): 11 to 33 s each on one H100.", "a search for forms and paths with the learned potential PET-OMat-S 1.0, which only proposes structures (109 atoms): 1,643 s on 8 vCPUs (AMD EPYC).", "a stretch of the search for the lowest path, which is many r²SCAN relaxations and elastic bands, in our DFT code (109 atoms): 418 s on one H100."]}